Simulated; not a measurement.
{"formula": "Hf5FeRu4", "space_group": "P4/mmm", "property": "relaxed structure and formation energy", "method": {"name": "r²SCAN", "program": "our DFT code", "known_error": "On magnetic metals in our tests, it missed measured formation enthalpies by 0.08 eV per atom and volumes by 2% on average. Its competing phases and elements may have used any of our builds. Put on one zero, their energies agreed within 0.13 meV per atom in nine of ten, but about one magnetic run in fifty ended in another state."}, "notes": ["A learned potential took the relaxation's first steps, and DFT finished it. No distortion of lower symmetry was looked for, except any that an order of spins or orbitals brings, so the crystal may be unstable against one.", "The values with spin–orbit coupling rest on a further run, with no atom moved and the spins started along c. All the others leave it out. In our tests on six compounds, our DFT code and VASP differed by 0.01 eV per atom on average in the coupling's effect on the formation energy.", "The hull is built from a list of measured and predicted phases of these elements, in the same method. Most of those were relaxed by a learned potential and then loosely by DFT, which in a few left the potential's cell as it was.", "In our tests the cohesive energies of 22 transition metals missed by 0.4 eV per atom on average, and a compound carries its elements' errors in proportion.", "The states at the Fermi level are averaged over about 0.1 eV.", "A label such as Hf1 counts that element's sites, in the structure's order.", "The formation energy is relative to hcp Hf, ferromagnetic bcc Fe and hcp Ru.", "Our list of phases has no other structure of this formula, so none was compared.", "r²SCAN puts the magnetic metals Cr, Fe and Co too low in energy beside many of their compounds, so one that has been made can seem unstable, most of all where that element is among its competing phases. In our tests, the formation energies of CoSb, Co₂P, Zr₂Co, HfCo₂, FeGe, FeSi and Cr₃Si lay about 0.1 to 0.2 eV per atom above measured ones, but those of Pt's alloys with Cr or Fe (CrPt₃, FePt, FePt₃ and Fe₃Pt) lay about as far below.", "r²SCAN can give a metal moments that are too large, or that the real one lacks, and can choose the wrong order."], "structure": {"cell": {"a": 3.216, "c": 16.038}, "sites": [["Hf", "1a", 0, 0, 0], ["Hf", "2g", 0, 0, 0.2024], ["Hf", "2g", 0, 0, 0.4044], ["Fe", "1d", 0.5, 0.5, 0.5], ["Ru", "2h", 0.5, 0.5, 0.1008], ["Ru", "2h", 0.5, 0.5, 0.3022]], "relaxed_in": "r²SCAN", "before_relaxation": {"source": "a calculated one from the Alexandria database", "space_group": "P4/mmm", "cell": {"a": 3.226, "c": 16.118}, "sites": [["Hf", "1a", 0, 0, 0], ["Hf", "2g", 0, 0, 0.2025], ["Hf", "2g", 0, 0, 0.4046], ["Fe", "1d", 0.5, 0.5, 0.5], ["Ru", "2h", 0.5, 0.5, 0.101], ["Ru", "2h", 0.5, 0.5, 0.3027]]}}, "values": {"formation_energy_eV_per_atom": -0.717, "energy_above_hull_meV_per_atom": 13, "cohesive_energy_eV_per_atom": 6.88, "band_gap_eV": 0.0, "states_at_fermi_level_per_eV_per_atom": 0.23, "unenhanced_sommerfeld_coefficient_mJ_per_K2_per_mol_of_atoms": 0.54, "density_g_per_cm3": 13.54, "volume_Å3_per_atom": 16.59, "magnetic_order": "antiferromagnetic", "kind_of_order_is_decided_in_this_method": true, "net_moment_μB_per_formula_unit": 0.0, "formation_energy_with_spin_orbit_eV_per_atom": -0.727, "band_gap_with_spin_orbit_eV": 0.0, "states_at_fermi_level_with_spin_orbit_per_eV_per_atom": 0.23, "dimensions_of_bonding": 3, "is_polar": false, "nearest_neighbours_Å": {"Hf–Fe": 2.74, "Hf–Ru": 2.78}, "neighbours": {"Hf1": "8 Ru at 2.79 Å and 6 Hf (4 at 3.22 and 2 at 3.25 Å)", "Hf2": "8 Ru (4 at 2.78 and 4 at 2.80 Å) and 6 Hf (4 at 3.22, 1 at 3.24 and 1 at 3.25 Å)", "Hf3": "4 Fe at 2.74 Å, 4 Ru at 2.80 Å and 6 Hf (1 at 3.07, 4 at 3.22 and 1 at 3.24 Å)", "Fe": "8 Hf at 2.74 Å, 2 Ru at 3.17 Å and 4 Fe at 3.22 Å", "Ru1": "8 Hf (4 at 2.79 and 4 at 2.80 Å) and 6 Ru (4 at 3.22 and 2 at 3.23 Å)", "Ru2": "8 Hf (4 at 2.78 and 4 at 2.80 Å), 1 Fe at 3.17 Å and 5 Ru (4 at 3.22 and 1 at 3.23 Å)"}, "lowest_mixture_of_other_formulas": [{"formula": "HfRu", "space_group": "Pm-3m", "share_of_atoms": 0.8, "formation_energy_eV_per_atom": -0.864, "structure_is_from": "the Materials Project"}, {"formula": "HfFe2", "space_group": "Fd-3m", "share_of_atoms": 0.15, "formation_energy_eV_per_atom": -0.256, "structure_is_from": "the Materials Project"}, {"formula": "Hf", "share_of_atoms": 0.05}], "energy_above_that_mixture_meV_per_atom": 13}, "notes_on_the_results": {"notes": ["The relaxed crystal is itself among the listed phases, one from Alexandria.", "Its electrons could fill whole bands, but these overlap the next by at least 0.97 eV."]}, "run_times": {"relaxation_and_ground_state": ["The learned potential PET-OMat, first guess at the structure, which DFT may not use (10 atoms): 9 s on 4 vCPUs (AMD EPYC).", "Our DFT code, r²SCAN single point, 6 runs (10 atoms): from 14 s (288 k-points, light settings) to 63 s (512 k-points, spin-polarised) on 4 vCPUs (AMD EPYC), summing to 3.0 min.", "Our DFT code, r²SCAN single point, 11 runs (spin-polarised): from 14 s (10 atoms, 576 k-points, light settings) to 2.2 min (40 atoms, 98 k-points, light settings) on 16 vCPUs (AMD EPYC), summing to 7.8 min.", "Our DFT code, r²SCAN relaxation (10 atoms, 256 k-points, spin-polarised, 5 steps): 21 s on 16 vCPUs (AMD EPYC).", "Our DFT code, r²SCAN single point, 2 runs (spin-polarised, light settings): 40 s (20 atoms, 144 k-points) and 2.2 min (40 atoms, 72 k-points) on 16 vCPUs (AMD EPYC).", "Our DFT code, r²SCAN single point with band energies (20 atoms, 256 k-points, bands at 113 k-points, spin-polarised): 88 s on 16 vCPUs (AMD EPYC).", "Our DFT code, r²SCAN single point with density of states (20 atoms, 81 k-points, 648-point k-mesh for the density of states, spin-polarised): 45 s on 16 vCPUs (AMD EPYC).", "Our DFT code, r²SCAN+SOC single point with density of states (20 atoms, 81 k-points, 648-point k-mesh for the density of states): 2.8 min on 16 vCPUs (AMD EPYC).", "Together these used 4.5 vCPU-hours."]}}